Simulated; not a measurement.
{"formula": "LiYOSe", "space_group": "P4/nmm", "property": "relaxed structure and formation energy", "method": {"name": "r²SCAN", "program": "dft", "known_error": "On compounds other than oxides and halides in our tests, it missed measured formation enthalpies by 0.06 eV per atom and volumes by 1.6% on average. Its competing phases and elements may have used any of our builds. Put on one zero, their energies agreed within 0.13 meV per atom in nine of ten, but about one magnetic run in fifty ended in another state."}, "notes": ["A learned potential took the relaxation's first steps, and DFT finished it. No distortion of lower symmetry was looked for, except any that an order of spins or orbitals brings, so the crystal may be unstable against one.", "The hull is built from a list of measured and predicted phases of these elements, in the same method. Most of those were relaxed by a learned potential and then loosely by DFT, which in a few left the potential's cell as it was.", "In our tests the cohesive energies of 22 transition metals missed by 0.4 eV per atom on average, and a compound carries its elements' errors in proportion.", "Our list of phases has no other structure of this formula, so none was compared.", "The gap in r²SCAN is typically 20 to 30% too narrow, by our tests."], "structure": {"origin_choice": 2, "cell": {"a": 3.901, "c": 8.893}, "sites": [["Li", "2a", 0.75, 0.25, 0], ["Y", "2c", 0.25, 0.25, 0.3768], ["O", "2b", 0.75, 0.25, 0.5], ["Se", "2c", 0.25, 0.25, 0.8202]], "relaxed_in": "r²SCAN", "before_relaxation": {"source": "a calculated one, made by putting other elements into a structure from the Materials Project or the Crystallography Open Database and relaxing it with the learned potential PET-OMat", "space_group": "P4/nmm", "origin_choice": 2, "cell": {"a": 3.917, "c": 8.946}, "sites": [["Li", "2a", 0.75, 0.25, 0], ["Y", "2c", 0.25, 0.25, 0.3775], ["O", "2b", 0.75, 0.25, 0.5], ["Se", "2c", 0.25, 0.25, 0.82]]}}, "values": {"formation_energy_eV_per_atom": -2.651, "energy_above_hull_meV_per_atom": 23, "cohesive_energy_eV_per_atom": 5.42, "band_gap_eV": 3.21, "gap_is_direct": false, "least_direct_gap_eV": 3.24, "density_g_per_cm3": 4.68, "volume_Å3_per_atom": 16.92, "magnetic_order": "none", "dimensions_of_bonding": 3, "is_polar": false, "nearest_neighbours_Å": {"Y–O": 2.24, "Li–Se": 2.52}, "neighbours": {"Li": "4 Se at 2.52 Å [LiSe₄ tetrahedron, angles 101 to 114°]", "Y": "4 O at 2.24 Å and 4 Se at 3.27 Å [YO₄Se₄ square antiprism; 1 more Se at 3.94 Å]", "O": "4 Y at 2.24 Å", "Se": "4 Li at 2.52 Å and 4 Y at 3.27 Å"}, "shortest_distances_of_other_pairs_Å": {"Li–Li": 2.76, "Y–Y": 3.52, "Li–Y": 3.88}, "lowest_mixture_of_other_formulas": [{"formula": "Y2O2Se", "space_group": "P-3m1", "share_of_atoms": 0.625, "formation_energy_eV_per_atom": -3.421, "structure_is_from": "the Materials Project"}, {"formula": "Li2Se", "space_group": "Fm-3m", "share_of_atoms": 0.375, "formation_energy_eV_per_atom": -1.429, "structure_is_from": "the Materials Project"}], "energy_above_that_mixture_meV_per_atom": 23}, "notes_on_the_results": {"notes": ["Through its 4 Se, Li shares edges with 4 Li and 4 Y, and corners with 4 Li (Li–Se–Li 101°) and 8 Y. Through its 4 O and 4 Se, Y shares faces with 4 Y, edges with 4 Li and 4 Y, and corners with 8 Li and 4 Y.", "The formation energy is relative to bcc Li, hcp Y (ferromagnetic in r²SCAN, unlike the real metal; the moments lower that metal by about 40 meV per Y atom), O₂ molecules and trigonal Se.", "No moments survive from a start with parallel spins.", "The band gap is indirect, from a point near k = (0.23, 0, 0) to Γ. The least direct gap lies at Γ. Here k is in the reciprocal axes of the conventional cell."]}, "run_times": {"relaxation_and_ground_state": ["The learned potential PET-MAD, first guess at the structure, which DFT may not use (8 atoms): 13 s on 4 vCPUs (Intel Xeon).", "r²SCAN single point, 2 runs (8 atoms): 5 s (64 k-points, spin-polarised) and 6 s (294 k-points) on 4 vCPUs.", "r²SCAN relaxation (8 atoms, 64 k-points, 5 steps): 11 s on 4 vCPUs (Intel Xeon Platinum 8259CL).", "r²SCAN single point with band energies, 2 runs (8 atoms, 64 k-points): 9 s (bands at 13 k-points) and 17 s (bands at 64 k-points) on 4 vCPUs (Intel Xeon).", "Together these used 4.1 vCPU-minutes."]}}